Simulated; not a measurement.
{"formula": "Ba2CaIr4Ge4", "space_group": "Cmcm", "property": "Mössbauer parameters", "of": {"nucleus": "193Ir"}, "method": {"name": "r²SCAN", "program": "dft", "known_error": "These runs use's own PAW data, which differ from the ground state's."}, "notes": ["Spin–orbit coupling is left out, which can move the gradients at and beside Ir. In our tests it moved some heavy elements' by next to nothing, and Bi's in Bi₂Se₃ by over half."], "values": {"sites": {"Ir1": {"isomer_shift_mm_per_s": -0.18, "quadrupole_splitting_mm_per_s": 2.18, "Vzz_1e21_V_per_m2": 14.1, "asymmetry": 0.01, "Vzz_axis": "at 63° to its shortest bond (to Ge)"}, "Ir2": {"isomer_shift_mm_per_s": -0.3, "quadrupole_splitting_mm_per_s": -1.37, "Vzz_1e21_V_per_m2": -8.7, "asymmetry": 0.38, "Vzz_axis": "towards a neighbouring Ge"}}, "mean_isomer_shift_mm_per_s": -0.24}, "structure": {"cell": {"a": 10.881, "b": 7.509, "c": 11.669}, "sites": [["Ba", "8e", 0.212, 0, 0], ["Ca", "4c", 0, 0.0073, 0.25], ["Ir", "8f", 0, 0.3462, 0.6273], ["Ir", "8g", 0.1313, 0.3744, 0.25], ["Ge", "8f", 0, 0.327, 0.0782], ["Ge", "8g", 0.187, 0.6965, 0.25]], "relaxed_in": "r²SCAN", "starting_structure": "a guess, made by putting other elements into another crystal's structure, and relaxing or resizing it with learned potentials"}, "ground_state": {"method": "r²SCAN", "program": "dft", "energy_above_hull_meV_per_atom": 0, "magnetic_order": "none"}, "notes_on_the_results": {"notes": ["The parameters are for atoms at rest. Velocities are for the γ ray of 73 keV. The splitting has the sign of eQVzz, for the ground level's tabulated quadrupole moment Q of +751 mb (Stone, IAEA, INDC(NDS)-0833, 2021). A site's number counts its element's sites in the structure's order.", "By Löwdin's projections in the DFT code, Ir1's d orbitals hold 8.10 electrons, and dxy + dx²−y² − (dxz + dyz)/2 − dz² is −0.01, with z along the axis of Vzz; Ir2's d orbitals hold 8.09 electrons, and dxy + dx²−y² − (dxz + dyz)/2 − dz² is +0.03, with z along the axis of Vzz. These counts move charge from anions to cations, so they compare only between sites with like neighbours, and to about 0.03 electron. A positive imbalance makes Vzz more positive, but uneven p orbitals, which aren't counted, often outweigh it.", "The isomer shift is against Ir metal, from the density at the nucleus by a straight line that is fitted to the measured shifts of 7 sites. So few sites make the known error itself unsure, and five of them are complex ions, which we calculated in salts of our own choice."]}, "run_times": {"this_property": ["r²SCAN single point with electric field gradients (22 atoms, 384 k-points): 2.9 min on 4 vCPUs (Intel Xeon).", "r²SCAN single point with electric field gradients on a coarser k-mesh as a check (22 atoms, 240 k-points): 3.4 min on 4 vCPUs (Intel Xeon).", "r²SCAN single point (22 atoms, 240 k-points): 46 s on 16 vCPUs (AMD EPYC).", "Together these used 38 vCPU-minutes."]}}